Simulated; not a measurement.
{"formula": "ZnSc2S4", "space_group": "Fd-3m", "property": "relaxed structure and ground state", "method": {"name": "optB88-vdW", "program": "VASP 6.6.1", "in_general": "The crystal is relaxed with density functional theory in VASP, a plane-wave PAW code, using optB88-vdW, a nonlocal van der Waals functional, with spin. DFT starts from a learned potential's guess (PET-MAD or PET-OMat) where that lies near the starting structure, and from the starting structure too where the guess goes far. A few collinear magnetic orders are tried wherever a moment survives, and the relaxation keeps the starting symmetry unless such an order lowers it. All this is at 0 K, for perfectly ordered crystals, without zero-point energy, spin–orbit coupling or a Hubbard U. VASP gives the energies, forces and stresses, and our own optimiser moves the atoms and the cell, with the stress corrected for the finite cutoff."}, "values": {"volume_Å3_per_atom": 20.74, "density_g_per_cm3": 3.24, "formation_energy_eV_per_atom": -1.749, "band_gap_eV": 0.57, "least_direct_gap_eV": 0.57, "magnetic_order": "none"}, "structure": {"origin_choice": 2, "cell": {"a": 10.512}, "sites": [["Zn", "8a", 0.125, 0.125, 0.125], ["Sc", "16d", 0.5, 0.5, 0.5], ["S", "32e", 0.255, 0.255, 0.255]], "relaxed_in": "optB88-vdW", "starting_structure": "a calculated one from the Materials Project", "before_relaxation": {"space_group": "Fd-3m", "origin_choice": 2, "cell": {"a": 10.5}, "sites": [["Zn", "8a", 0.125, 0.125, 0.125], ["Sc", "16d", 0.5, 0.5, 0.5], ["S", "32e", 0.2544, 0.2544, 0.2544]]}}, "notes_on_the_results": {"notes": ["Relaxed ZnSc₂S₄: space group Fd-3m, 14 atoms in the primitive cell, 20.74 Å³ per atom, 3.24 g/cm³", "Neighbours: Zn has 4 S at 2.37 Å [ZnS₄ tetrahedron]. Sc has 6 S at 2.58 Å [ScS₆ octahedron]. S has 1 Zn at 2.37 Å and 3 Sc at 2.58 Å. The shortest Sc–Sc distance is 3.72 Å.", "Formation energy: −1.749 eV per atom, from hcp Zn (space group P6_3/mmc), hcp Sc (space group P6_3/mmc) and orthorhombic S₈ (space group Fddd).", "Magnetism: no moments survive from a start with parallel spins.", "Band gap (optB88-vdW): 0.57 eV, direct, at Γ."]}, "run_times": {"this_calculation": ["VASP, optB88-vdW single point, 2 runs (14 atoms): 83 s (16 k-points, spin-polarised, light settings) and 2.2 min (4×4×4 k-mesh) on 16 vCPUs (AMD EPYC).", "The learned potential PET-OMat, finite-difference Hessian to precondition DFT's relaxation (14 atoms): 12 s on 4 vCPUs (AMD EPYC).", "VASP, optB88-vdW relaxation (14 atoms, 3×3×3 k-mesh, 3 steps): 2.0 min on 16 vCPUs (AMD EPYC).", "VASP, optB88-vdW single point with band energies (14 atoms, 4×4×4 k-mesh, bands at 34 k-points): 2.4 min on 16 vCPUs (Intel Xeon).", "Together these used 2.1 vCPU-hours."]}}